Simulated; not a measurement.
{"formula": "Sr3PdSi2", "space_group": "P2_1/c", "property": "refractive index and optical absorption", "method": {"name": "r²SCAN by independent particles, moved to HSE06's gap, without excitons, local fields, phonons or spin–orbit coupling", "program": "dft", "known_error": "In our tests on 54 crystals with direct gaps over 1.2 eV, it missed the refractive index measured below the gap by 3% on average, while Abbe numbers were about a quarter too high, and absorption near the edge was often only half the measured."}, "notes": ["The onsets share the error of HSE06's gap. In our tests on nine compounds of Pd, Pt or Ir without moments, none an oxide, fluoride or chloride, HSE06 missed the measured gap by 0.3 eV on average, either way.", "Coordinates of k are in the reciprocal axes of the conventional cell.", "The remaining notes are on the crystal's structure and ground state.", "In an intermetallic compound, boride, carbide or silicide of a transition metal, the gap in r²SCAN can be too wide as well as too narrow."], "values": {"refractive_index_at_long_wavelengths": 4.86, "electronic_permittivity": 23.6, "refractive_index_at_589_nm": 3.08, "refractive_index_at_589_nm_by_polarisation": {"along b": 2.92, "at 51° from c": 3.02, "at 34° from a": 3.39}, "birefringence_at_long_wavelengths": 1.472, "birefringence_at_589_nm": 0.471, "abbe_number": null, "onset_of_direct_absorption_at_1_per_μm_eV": 0.36, "onset_above_band_gap_eV": 0.12, "onset_of_direct_absorption_at_10_per_μm_eV": 0.71, "direct_absorption_at_589_nm_per_μm": 46, "efficiency_of_an_ideal_solar_cell_0.5_μm_thick_by_direct_absorption_percent": 2.4}, "structure": {"cell": {"a": 6.269, "b": 11.07, "c": 10.415, "beta": 107.02}, "sites": [["Sr", "4e", 0.1607, 0.2334, 0.3438], ["Sr", "4e", 0.2284, 0.6103, 0.9746], ["Sr", "4e", 0.3018, 0.5223, 0.613], ["Pd", "4e", 0.3859, 0.704, 0.2828], ["Si", "4e", 0.1715, 0.5134, 0.274], ["Si", "4e", 0.3396, 0.1371, 0.6396]], "relaxed_in": "r²SCAN", "starting_structure": "a calculated one from the Alexandria database"}, "ground_state": {"method": "r²SCAN", "program": "dft", "energy_above_hull_meV_per_atom": 78, "magnetic_order": "none"}, "notes_on_the_results": {"notes": ["Every transition is moved up by 0.16 eV, which makes the least direct gap 0.34 eV, as in HSE06. The band gap in HSE06 is 0.23 eV, and without phonons nothing is absorbed between the two.", "The transition across r²SCAN's least direct gap, at a point near k = (0.22, 0.35, −0.01), is weak: its Kane energy 2|p|²/m is 0.08 eV, as a mean over polarisations. The first transition at that point whose mean Kane energy is 1 eV or more lies 2.03 eV higher.", "Some polarisation reaches 1 per μm at 0.34 eV, and at 0.46 eV all of them do, a spread of 0.12 eV. The first polarisation lies perpendicular to the bc plane and the last at 7° from c, 85° apart.", "Up to 7 eV, the mean ε₂, smoothed by 0.1 eV, has a peak of 20 at 1.0 eV.", "Light of 589 nm lies above the direct gap, so the index there is the real part of a complex one, which we haven't tested and which can change fast with the wavelength. The mean index doesn't rise from 656 nm to 486, where it is 3.35 and 2.89, so it has no Abbe number.", "Sunlight (AM1.5G) offers 69.0 mA/cm² above the band gap of 0.23 eV, of which a film 500 nm thick on a mirror, with no reflection at its front, absorbs 67.6 by direct transitions. With only the radiative loss of a perfect absorber with that gap, a film's efficiency would be 2.4%."]}, "run_times": {"this_property": ["HSE06 single point with band energies, 3 runs (24 atoms, 20 k-points): from 73 s (bands at 12 k-points) to 80 s (bands at 17 k-points) on 32 vCPUs (Intel Xeon), summing to 3.8 min.", "r²SCAN single point with independent-particle optics (24 atoms, 48 k-points, 314 bands, k·p interpolation between the k-points): 77 s on 16 vCPUs (AMD EPYC).", "r²SCAN single point with independent-particle optics (24 atoms, 48 k-points, 1 k-point for the optics, 111 empty bands): 26 s on 16 vCPUs (AMD EPYC).", "Together these used 2.5 vCPU-hours."]}}